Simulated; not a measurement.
{"formula": "K3Ce2ThSe6", "space_group": "C2/m", "property": "relaxed structure and formation energy", "method": {"name": "r²SCAN+rVV10", "program": "our DFT code", "known_error": "On compounds with a large volume per atom in our tests, it missed measured formation enthalpies by 0.06 eV per atom and volumes by 1.7% on average. Its competing phases and elements may have used any of our builds. Put on one zero, their energies agreed within 0.13 meV per atom in nine of ten, but about one magnetic run in fifty ended in another state."}, "notes": ["A learned potential took the relaxation's first steps, and DFT finished it. No distortion of lower symmetry was looked for, except any that an order of spins or orbitals brings, so the crystal may be unstable against one.", "The values with spin–orbit coupling rest on a further run, with no atom moved and the spins started along c. All the others leave it out. In our tests on ThN and ThTe, the coupling raised the formation energy by 0.01 eV per atom in our DFT code, but by 0.06 and 0.03 in VASP.", "The hull is built from a list of measured and predicted phases of these elements, in the same method. Most of those were relaxed by a learned potential and then loosely by DFT, which in a few left the potential's cell as it was.", "In our tests the cohesive energies of Th to Cm missed by up to 1 eV per atom.", "The states at the Fermi level are averaged over about 0.1 eV.", "A label such as K1 counts that element's sites, in the structure's order.", "The formation energy is relative to bcc K, fcc Ce, fcc Th and trigonal Se.", "Our list of phases has no other structure of this formula, so none was compared.", "r²SCAN leaves the 4f electron of trivalent Ce at the Fermi level, which can make an insulator a metal. A partly filled 4f shell has several states in r²SCAN, and a calculation can end in one that is up to 0.1 eV per atom above the lowest.", "Thorium has no stable isotope, so this crystal is radioactive.", "r²SCAN+rVV10 can give a metal moments that are too large, or that the real one lacks, and can choose the wrong order.", "The moment on Ce is the spin alone, without the orbital moment, which opposes the spin and is usually larger."], "caution": "Some of these results are doubtful; see the notes after them.", "structure": {"cell": {"a": 7.509, "b": 12.999, "c": 7.975, "beta": 108.3}, "sites": [["K", "2a", 0, 0, 0], ["K", "4g", 0, 0.3309, 0], ["Ce", "4h", 0, 0.1662, 0.5], ["Th", "2d", 0, 0.5, 0.5], ["Se", "4i", 0.2474, 0, 0.7172], ["Se", "8j", 0.2348, 0.3371, 0.7165]], "relaxed_in": "r²SCAN+rVV10", "before_relaxation": {"source": "a calculated one from the Alexandria database", "space_group": "C2/m", "cell": {"a": 7.526, "b": 13.034, "c": 8.125, "beta": 107.99}, "sites": [["K", "2a", 0, 0, 0], ["K", "4g", 0, 0.3322, 0], ["Ce", "4h", 0, 0.1666, 0.5], ["Th", "2d", 0, 0.5, 0.5], ["Se", "4i", 0.2441, 0, 0.7126], ["Se", "8j", 0.2343, 0.3365, 0.7125]]}}, "values": {"formation_energy_eV_per_atom": -1.945, "energy_above_hull_meV_per_atom": 18, "cohesive_energy_eV_per_atom": 4.78, "band_gap_eV": 0.0, "states_at_fermi_level_per_eV_per_atom": 0.68, "unenhanced_sommerfeld_coefficient_mJ_per_K2_per_mol_of_atoms": 1.6, "density_g_per_cm3": 4.96, "volume_Å3_per_atom": 30.8, "magnetic_order": "antiferromagnetic", "kind_of_order_is_decided_in_this_method": false, "net_moment_μB_per_formula_unit": 0.0, "formation_energy_with_spin_orbit_eV_per_atom": -1.943, "band_gap_with_spin_orbit_eV": 0.0, "states_at_fermi_level_with_spin_orbit_per_eV_per_atom": 0.65, "dimensions_of_bonding": 3, "is_polar": false, "nearest_neighbours_Å": {"Th–Se": 2.94, "Ce–Se": 3.02, "K–Se": 3.28}, "neighbours": {"K1": "6 Se (4 at 3.28 and 2 at 3.34 Å) [KSe₆ octahedron, angles 81 to 99°]", "K2": "6 Se (2 at 3.28, 2 at 3.29 and 2 at 3.32 Å) [KSe₆ octahedron, angles 80 to 99°]", "Ce": "6 Se at 3.02 Å [CeSe₆ octahedron, angles 85 to 93°]", "Th": "6 Se at 2.94 Å [ThSe₆ octahedron]", "Se1": "1 Th at 2.94 Å, 2 Ce at 3.02 Å and 3 K (2 at 3.29 and 1 at 3.34 Å)", "Se2": "1 Th at 2.94 Å, 2 Ce at 3.02 Å and 3 K (2 at 3.28 and 1 at 3.32 Å)"}, "lowest_mixture_of_other_formulas": [{"formula": "KCeSe2", "space_group": "R-3m", "share_of_atoms": 0.667, "formation_energy_eV_per_atom": -2.028, "structure_is_by_analogy": true}, {"formula": "K2ThSe3", "space_group": "C2/m", "share_of_atoms": 0.167, "formation_energy_eV_per_atom": -1.852, "structure_is_from": "Alexandria"}, {"formula": "KTh2Se3", "space_group": "P6_3/mmc", "share_of_atoms": 0.167, "formation_energy_eV_per_atom": -1.817, "structure_is_by_analogy": true}], "energy_above_that_mixture_meV_per_atom": 18}, "notes_on_the_results": {"notes": ["Through its 6 Se, Ce shares edges with 3 Ce and 3 Th. Through its 6 Se, Th shares edges with 6 Ce. That count leaves out K.", "The magnetic order is undecided, since the lowest states are too close to rank with confidence.", "Its Fermi level lies about 0.3 eV above a gap of about 0.5 eV, with 2 electrons between them for every 24 atoms."]}, "run_times": {"relaxation_and_ground_state": ["The learned potential PET-MAD, first guess at the structure, which DFT may not use (12 atoms): 8 s on 4 vCPUs (AMD EPYC).", "Our DFT code, r²SCAN+rVV10 single point (12 atoms, 3×3×3 k-mesh, spin-polarised): 2.7 min on 4 vCPUs (Intel Xeon).", "Our DFT code, r²SCAN+rVV10 single point, 17 runs (spin-polarised): from 52 s (24 atoms, 80 k-points, light settings) to 4.6 min (24 atoms, 147 k-points) on 16 vCPUs, summing to 30 min.", "Our DFT code, r²SCAN+rVV10 relaxation (12 atoms, 108 k-points, spin-polarised, 5 steps): 8.7 min on 16 vCPUs (Intel Xeon).", "Our DFT code, r²SCAN+rVV10 single point, 5 runs (light settings): from 9 s (12 atoms, 135 k-points) to 5.3 min (24 atoms, 90 k-points, spin-polarised) on 16 vCPUs, summing to 15 min.", "Our DFT code, r²SCAN+rVV10 single point with band energies (24 atoms, 147 k-points, bands at 119 k-points, spin-polarised): 6.1 min on 16 vCPUs (Intel Xeon).", "Our DFT code, r²SCAN+rVV10 single point with density of states (24 atoms, 30 k-points, 240-point k-mesh for the density of states, spin-polarised): 2.9 min on 16 vCPUs (AMD EPYC).", "Our DFT code, r²SCAN+rVV10+SOC single point with density of states (24 atoms, 30 k-points, 240-point k-mesh for the density of states): 48 min on 16 vCPUs (Intel Xeon).", "Together these used 30 vCPU-hours."]}}